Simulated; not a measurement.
{"formula": "Y3Zr4", "space_group": "P6_3/m", "property": "plasma frequency and Fermi velocity", "method": {"name": "r²SCAN", "program": "The DFT code and BoltzTraP2 26.3.1", "known_error": "In our tests on 28 metals, its plasma frequencies missed the measured ones by 13% in the median and were mostly too high, most of all in the magnets Fe and FeSn, at 1.7 and 2.6 times the measured."}, "notes": ["BoltzTraP2 interpolated the bands from 3525 irreducible k-points. The sums over the Fermi surface are at 300 K, without spin–orbit coupling. The plasma frequency is Drude's, unscreened. All electrons are taken to have one mean free path λ, which isn't calculated. Correlations that make electrons heavier are left out."], "values": {"plasma_frequency_eV": 2.18, "rms_fermi_velocity_1e5_m_per_s": 1.92, "resistivity_times_mean_free_path_1e-16_ohm_m2": 23.4, "lowest_plasma_frequency_eV": 1.96, "highest_plasma_frequency_eV": 2.28, "resistivity_times_mean_free_path_along_best_axis_1e-16_ohm_m2": 22.1, "resistivity_times_mean_free_path_along_worst_axis_1e-16_ohm_m2": 26.4}, "structure": {"cell": {"a": 9.041, "c": 5.34}, "sites": [["Y", "6h", 0.4622, 0.0937, 0.25], ["Zr", "2c", "1/3", "2/3", 0.25], ["Zr", "6h", 0.0493, 0.8251, 0.25]], "relaxed_in": "r²SCAN", "starting_structure": "a calculated one from the Open Quantum Materials Database"}, "ground_state": {"method": "r²SCAN", "program": "dft", "energy_above_hull_meV_per_atom": 102, "magnetic_order": "none"}, "notes_on_the_results": {"notes": ["The plasma frequency is 2.28 eV in the ab plane and 1.96 along c, with a root mean square of 2.18. On their own k-mesh, these sums have 1.33 states per eV and atom at the Fermi level.", "The resistivity times λ is 22.1 × 10⁻¹⁶ Ω m² in the ab plane and 26.4 along c, with a harmonic mean of 23.4."]}, "run_times": {"this_property": ["r²SCAN single point with band energies, 13 runs (14 atoms, 200 k-points): from 9 s (bands at 25 k-points) to 80 s (bands at 1,175 k-points) on 16 vCPUs, summing to 8.5 min.", "BoltzTraP2, band interpolation and Boltzmann transport, 5 runs (14 atoms): from 4 s (14 bands, 25 irreducible k-points) to 14 s (18 bands, 1,224 irreducible k-points) on 4 vCPUs (AMD EPYC), summing to 35 s.", "BoltzTraP2, band interpolation and Boltzmann transport (14 atoms, 18 bands, 3,525 irreducible k-points): 91 s on 32 vCPUs (AMD EPYC).", "Together these used 3.1 vCPU-hours."]}}